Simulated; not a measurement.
{"formula": "BS2", "space_group": "P2_1/c", "property": "shifts of the vibrations at Γ with pressure", "method": {"name": "harmonic modes at Γ, from force constants by displacements in r²SCAN+rVV10, in cells with 2% less and more volume, with the shape and atoms relaxed", "program": "The DFT code, with our own scripts for the modes and their slopes", "known_error": "In our tests on 14 insulators without moments, half of 62 measured slopes, all under 10 cm⁻¹ per GPa, were met within 0.4, and nine in ten within 1.1."}, "notes": ["A Grüneisen parameter is −d ln ν/d ln V, and a slope is that times the frequency over the bulk modulus, both at zero pressure and 0 K.", "Under 50 cm⁻¹ neither a Grüneisen parameter nor a slope counts as a value, since a small error in the forces can change them much.", "In our tests, two codes' Grüneisen parameters differed by up to 0.15 for lines above 170 cm⁻¹, and mostly by up to 0.4 for those from 90 to 150, and none under 90 was compared. For a line near 90 cm⁻¹ that pressure softens fast, they were −5.9 and −4.4.", "Polar modes are taken at their transverse frequencies.", "The cell's angles change too, so the axes' changes needn't add up to the volume's.", "The remaining notes are on the crystal's structure and ground state.", "The gap in r²SCAN+rVV10 is typically 20 to 30% too narrow, by our tests."], "structure": {"cell": {"a": 6.806, "b": 10.544, "c": 7.683, "beta": 117.68}, "sites": [["B", "4e", 0.02, 0.1344, 0.2516], ["B", "4e", 0.1728, 0.6334, 0.7655], ["S", "4e", 0.0832, 0.1977, 0.759], ["S", "4e", 0.2451, 0.5857, 0.2753], ["S", "4e", 0.245, 0.0329, 0.2728], ["S", "4e", 0.3886, 0.7393, 0.7845]], "relaxed_in": "r²SCAN+rVV10", "starting_structure": "a calculated one from the Materials Cloud three-dimensional crystals database, as copied in the data set Massive Atomic Diversity"}, "values": {"highest_mode_slope_cm-1_per_GPa": 5.8, "highest_mode_gruneisen_parameter": 0.08, "least_gruneisen_parameter_of_modes_from_50_cm-1": -0.15, "modes": [{"frequency_cm-1": 46, "symmetry": "Ag", "allowed_in": "Raman", "gruneisen_parameter": null, "slope_cm-1_per_GPa": null, "kinetic_energy_and_motion": "S 89%"}, {"frequency_cm-1": 49, "symmetry": "Bg", "allowed_in": "Raman", "gruneisen_parameter": null, "slope_cm-1_per_GPa": null, "kinetic_energy_and_motion": "S 86%"}, {"frequency_cm-1": 53, "symmetry": "Ag", "allowed_in": "Raman", "gruneisen_parameter": 2.3, "slope_cm-1_per_GPa": 8.9, "kinetic_energy_and_motion": "S 90%"}, {"frequency_cm-1": 57, "symmetry": "Au", "allowed_in": "infrared", "gruneisen_parameter": 1.7, "slope_cm-1_per_GPa": 7.0, "kinetic_energy_and_motion": "S 92%"}, {"frequency_cm-1": 73, "symmetry": "Bu", "allowed_in": "infrared", "gruneisen_parameter": 2.7, "slope_cm-1_per_GPa": 14.3, "kinetic_energy_and_motion": "S 99%"}, {"frequency_cm-1": 74, "symmetry": "Bg", "allowed_in": "Raman", "gruneisen_parameter": 3.2, "slope_cm-1_per_GPa": 17.1, "kinetic_energy_and_motion": "S 99%"}, {"frequency_cm-1": 77, "symmetry": "Au", "allowed_in": "infrared", "gruneisen_parameter": 3.0, "slope_cm-1_per_GPa": 17.0, "kinetic_energy_and_motion": "S 100%"}, {"frequency_cm-1": 85, "symmetry": "Ag", "allowed_in": "Raman", "gruneisen_parameter": 2.1, "slope_cm-1_per_GPa": 12.9, "kinetic_energy_and_motion": "S 93%"}, {"frequency_cm-1": 98, "symmetry": "Ag", "allowed_in": "Raman", "gruneisen_parameter": 2.3, "slope_cm-1_per_GPa": 16.6, "kinetic_energy_and_motion": "S 95%"}, {"frequency_cm-1": 100, "symmetry": "Bg", "allowed_in": "Raman", "gruneisen_parameter": 3.5, "slope_cm-1_per_GPa": 25.3, "kinetic_energy_and_motion": "S 88%"}, {"frequency_cm-1": 106, "symmetry": "Bu", "allowed_in": "infrared", "gruneisen_parameter": 0.9, "slope_cm-1_per_GPa": 6.7, "kinetic_energy_and_motion": "S 100%"}, {"frequency_cm-1": 107, "symmetry": "Au", "allowed_in": "infrared", "gruneisen_parameter": 0.5, "slope_cm-1_per_GPa": 3.5, "kinetic_energy_and_motion": "S 88%"}, {"frequency_cm-1": 109, "symmetry": "Ag", "allowed_in": "Raman", "gruneisen_parameter": 0.5, "slope_cm-1_per_GPa": 4.2, "kinetic_energy_and_motion": "S 88%"}, {"frequency_cm-1": 111, "symmetry": "Au", "allowed_in": "infrared", "gruneisen_parameter": 2.4, "slope_cm-1_per_GPa": 19.3, "kinetic_energy_and_motion": "S 90%"}, {"frequency_cm-1": 118, "symmetry": "Bg", "allowed_in": "Raman", "gruneisen_parameter": 1.3, "slope_cm-1_per_GPa": 10.8, "kinetic_energy_and_motion": "S 98%"}, {"frequency_cm-1": 136, "symmetry": "Ag", "allowed_in": "Raman", "gruneisen_parameter": 0.6, "slope_cm-1_per_GPa": 6.3, "kinetic_energy_and_motion": "S 99%"}, {"frequency_cm-1": 136, "symmetry": "Bu", "allowed_in": "infrared", "gruneisen_parameter": 0.7, "slope_cm-1_per_GPa": 6.4, "kinetic_energy_and_motion": "S 98%"}, {"frequency_cm-1": 142, "symmetry": "Au", "allowed_in": "infrared", "gruneisen_parameter": 0.9, "slope_cm-1_per_GPa": 9.7, "kinetic_energy_and_motion": "S 99%"}, {"frequency_cm-1": 143, "symmetry": "Bg", "allowed_in": "Raman", "gruneisen_parameter": 0.9, "slope_cm-1_per_GPa": 9.1, "kinetic_energy_and_motion": "S 97%"}, {"frequency_cm-1": 164, "symmetry": "Ag", "allowed_in": "Raman", "gruneisen_parameter": 0.4, "slope_cm-1_per_GPa": 5.2, "kinetic_energy_and_motion": "S 86%"}, {"frequency_cm-1": 167, "symmetry": "Au", "allowed_in": "infrared", "gruneisen_parameter": 0.6, "slope_cm-1_per_GPa": 6.6, "kinetic_energy_and_motion": "S 86%"}, {"frequency_cm-1": 171, "symmetry": "Bu", "allowed_in": "infrared", "gruneisen_parameter": 0.19, "slope_cm-1_per_GPa": 2.4, "kinetic_energy_and_motion": "S 91%"}, {"frequency_cm-1": 173, "symmetry": "Bg", "allowed_in": "Raman", "gruneisen_parameter": 0.29, "slope_cm-1_per_GPa": 3.6, "kinetic_energy_and_motion": "S 91%"}, {"frequency_cm-1": 206, "symmetry": "Bg", "allowed_in": "Raman", "gruneisen_parameter": 0.2, "slope_cm-1_per_GPa": 3.0, "kinetic_energy_and_motion": "S 85%"}, {"frequency_cm-1": 207, "symmetry": "Bu", "allowed_in": "infrared", "gruneisen_parameter": 0.22, "slope_cm-1_per_GPa": 3.3, "kinetic_energy_and_motion": "S 86%"}, {"frequency_cm-1": 315, "symmetry": "Bu", "allowed_in": "infrared", "gruneisen_parameter": -0.01, "slope_cm-1_per_GPa": -0.1, "kinetic_energy_and_motion": "S 91%"}, {"frequency_cm-1": 318, "symmetry": "Bg", "allowed_in": "Raman", "gruneisen_parameter": 0.05, "slope_cm-1_per_GPa": 1.2, "kinetic_energy_and_motion": "S 90%"}, {"frequency_cm-1": 330, "symmetry": "Bg", "allowed_in": "Raman", "gruneisen_parameter": 0.11, "slope_cm-1_per_GPa": 2.7, "kinetic_energy_and_motion": "S 89%"}, {"frequency_cm-1": 331, "symmetry": "Au", "allowed_in": "infrared", "gruneisen_parameter": 0.02, "slope_cm-1_per_GPa": 0.4, "kinetic_energy_and_motion": "S 91%"}, {"frequency_cm-1": 332, "symmetry": "Bu", "allowed_in": "infrared", "gruneisen_parameter": 0.13, "slope_cm-1_per_GPa": 3.1, "kinetic_energy_and_motion": "S 90%"}, {"frequency_cm-1": 332, "symmetry": "Ag", "allowed_in": "Raman", "gruneisen_parameter": 0.03, "slope_cm-1_per_GPa": 0.8, "kinetic_energy_and_motion": "S 91%"}, {"frequency_cm-1": 344, "symmetry": "Au", "allowed_in": "infrared", "gruneisen_parameter": 0.07, "slope_cm-1_per_GPa": 1.7, "kinetic_energy_and_motion": "S 92%"}, {"frequency_cm-1": 346, "symmetry": "Ag", "allowed_in": "Raman", "gruneisen_parameter": 0.1, "slope_cm-1_per_GPa": 2.4, "kinetic_energy_and_motion": "S 92%"}, {"frequency_cm-1": 365, "symmetry": "Au", "allowed_in": "infrared", "gruneisen_parameter": -0.15, "slope_cm-1_per_GPa": -3.9, "kinetic_energy_and_motion": "B 90%"}, {"frequency_cm-1": 369, "symmetry": "Ag", "allowed_in": "Raman", "gruneisen_parameter": -0.13, "slope_cm-1_per_GPa": -3.6, "kinetic_energy_and_motion": "B 91%"}, {"frequency_cm-1": 378, "symmetry": "Bg", "allowed_in": "Raman", "gruneisen_parameter": -0.15, "slope_cm-1_per_GPa": -4.2, "kinetic_energy_and_motion": "B 92%"}, {"frequency_cm-1": 380, "symmetry": "Bu", "allowed_in": "infrared", "gruneisen_parameter": -0.12, "slope_cm-1_per_GPa": -3.4, "kinetic_energy_and_motion": "B 88%"}, {"frequency_cm-1": 395, "symmetry": "Bg", "allowed_in": "Raman", "gruneisen_parameter": -0.14, "slope_cm-1_per_GPa": -3.9, "kinetic_energy_and_motion": "B 90%"}, {"frequency_cm-1": 396, "symmetry": "Bu", "allowed_in": "infrared", "gruneisen_parameter": -0.15, "slope_cm-1_per_GPa": -4.3, "kinetic_energy_and_motion": "B 94%"}, {"frequency_cm-1": 398, "symmetry": "Ag", "allowed_in": "Raman", "gruneisen_parameter": -0.13, "slope_cm-1_per_GPa": -3.8, "kinetic_energy_and_motion": "B 90%"}, {"frequency_cm-1": 400, "symmetry": "Au", "allowed_in": "infrared", "gruneisen_parameter": -0.13, "slope_cm-1_per_GPa": -3.8, "kinetic_energy_and_motion": "B 90%"}, {"frequency_cm-1": 442, "symmetry": "Au", "allowed_in": "infrared", "gruneisen_parameter": 0.1, "slope_cm-1_per_GPa": 3.1, "kinetic_energy_and_motion": "S 100%"}, {"frequency_cm-1": 443, "symmetry": "Ag", "allowed_in": "Raman", "gruneisen_parameter": 0.11, "slope_cm-1_per_GPa": 3.5, "kinetic_energy_and_motion": "S 100%"}, {"frequency_cm-1": 454, "symmetry": "Bg", "allowed_in": "Raman", "gruneisen_parameter": 0.11, "slope_cm-1_per_GPa": 3.8, "kinetic_energy_and_motion": "S 100%"}, {"frequency_cm-1": 455, "symmetry": "Bu", "allowed_in": "infrared", "gruneisen_parameter": 0.11, "slope_cm-1_per_GPa": 3.5, "kinetic_energy_and_motion": "S 100%"}, {"frequency_cm-1": 457, "symmetry": "Bg", "allowed_in": "Raman", "gruneisen_parameter": 0.12, "slope_cm-1_per_GPa": 3.9, "kinetic_energy_and_motion": "S 99%"}, {"frequency_cm-1": 457, "symmetry": "Bu", "allowed_in": "infrared", "gruneisen_parameter": 0.13, "slope_cm-1_per_GPa": 4.2, "kinetic_energy_and_motion": "S 99%"}, {"frequency_cm-1": 491, "symmetry": "Au", "allowed_in": "infrared", "gruneisen_parameter": 0.11, "slope_cm-1_per_GPa": 3.9, "kinetic_energy_and_motion": "S 100%"}, {"frequency_cm-1": 492, "symmetry": "Ag", "allowed_in": "Raman", "gruneisen_parameter": 0.12, "slope_cm-1_per_GPa": 4.4, "kinetic_energy_and_motion": "S 100%"}, {"frequency_cm-1": 511, "symmetry": "Au", "allowed_in": "infrared", "gruneisen_parameter": 0.08, "slope_cm-1_per_GPa": 3.1, "kinetic_energy_and_motion": "S 100%"}, {"frequency_cm-1": 511, "symmetry": "Ag", "allowed_in": "Raman", "gruneisen_parameter": 0.08, "slope_cm-1_per_GPa": 3.0, "kinetic_energy_and_motion": "S 100%"}, {"frequency_cm-1": 518, "symmetry": "Bg", "allowed_in": "Raman", "gruneisen_parameter": 0.08, "slope_cm-1_per_GPa": 3.0, "kinetic_energy_and_motion": "S 100%"}, {"frequency_cm-1": 518, "symmetry": "Bu", "allowed_in": "infrared", "gruneisen_parameter": 0.08, "slope_cm-1_per_GPa": 3.0, "kinetic_energy_and_motion": "S 100%"}, {"frequency_cm-1": 840, "symmetry": "Au", "allowed_in": "infrared", "gruneisen_parameter": 0.13, "slope_cm-1_per_GPa": 8.0, "kinetic_energy_and_motion": "B 81%, S 19%; stretches B–S"}, {"frequency_cm-1": 842, "symmetry": "Ag", "allowed_in": "Raman", "gruneisen_parameter": 0.14, "slope_cm-1_per_GPa": 8.4, "kinetic_energy_and_motion": "B 81%, S 19%; stretches B–S"}, {"frequency_cm-1": 847, "symmetry": "Bg", "allowed_in": "Raman", "gruneisen_parameter": 0.12, "slope_cm-1_per_GPa": 7.2, "kinetic_energy_and_motion": "B 82%, S 18%; stretches B–S"}, {"frequency_cm-1": 852, "symmetry": "Bu", "allowed_in": "infrared", "gruneisen_parameter": 0.11, "slope_cm-1_per_GPa": 6.7, "kinetic_energy_and_motion": "B 82%, S 18%; stretches B–S"}, {"frequency_cm-1": 883, "symmetry": "Au", "allowed_in": "infrared", "gruneisen_parameter": 0.12, "slope_cm-1_per_GPa": 7.5, "kinetic_energy_and_motion": "B 87%; stretches B–S"}, {"frequency_cm-1": 888, "symmetry": "Ag", "allowed_in": "Raman", "gruneisen_parameter": 0.13, "slope_cm-1_per_GPa": 8.2, "kinetic_energy_and_motion": "B 87%; stretches B–S"}, {"frequency_cm-1": 901, "symmetry": "Bu", "allowed_in": "infrared", "gruneisen_parameter": 0.11, "slope_cm-1_per_GPa": 7.5, "kinetic_energy_and_motion": "B 89%; stretches B–S"}, {"frequency_cm-1": 908, "symmetry": "Bg", "allowed_in": "Raman", "gruneisen_parameter": 0.11, "slope_cm-1_per_GPa": 7.5, "kinetic_energy_and_motion": "B 89%; stretches B–S"}, {"frequency_cm-1": 927, "symmetry": "Bg", "allowed_in": "Raman", "gruneisen_parameter": 0.09, "slope_cm-1_per_GPa": 6.2, "kinetic_energy_and_motion": "B 84%, S 16%; stretches B–S"}, {"frequency_cm-1": 945, "symmetry": "Bu", "allowed_in": "infrared", "gruneisen_parameter": 0.11, "slope_cm-1_per_GPa": 7.5, "kinetic_energy_and_motion": "B 84%, S 16%; stretches B–S"}, {"frequency_cm-1": 954, "symmetry": "Ag", "allowed_in": "Raman", "gruneisen_parameter": 0.08, "slope_cm-1_per_GPa": 5.2, "kinetic_energy_and_motion": "B 85%, S 15%; stretches B–S"}, {"frequency_cm-1": 955, "symmetry": "Au", "allowed_in": "infrared", "gruneisen_parameter": 0.08, "slope_cm-1_per_GPa": 5.3, "kinetic_energy_and_motion": "B 85%, S 15%; stretches B–S"}, {"frequency_cm-1": 963, "symmetry": "Au", "allowed_in": "infrared", "gruneisen_parameter": 0.11, "slope_cm-1_per_GPa": 7.4, "kinetic_energy_and_motion": "B 89%; stretches B–S"}, {"frequency_cm-1": 966, "symmetry": "Ag", "allowed_in": "Raman", "gruneisen_parameter": 0.11, "slope_cm-1_per_GPa": 7.6, "kinetic_energy_and_motion": "B 89%; stretches B–S"}, {"frequency_cm-1": 1006, "symmetry": "Bg", "allowed_in": "Raman", "gruneisen_parameter": 0.07, "slope_cm-1_per_GPa": 4.8, "kinetic_energy_and_motion": "B 85%; stretches B–S"}, {"frequency_cm-1": 1009, "symmetry": "Bu", "allowed_in": "infrared", "gruneisen_parameter": 0.08, "slope_cm-1_per_GPa": 5.8, "kinetic_energy_and_motion": "B 85%; stretches B–S"}], "bulk_modulus_GPa": 14, "percent_change_of_axes_for_1_percent_of_volume": {"a": 0.36, "b": 0.08, "c": 0.55}}, "ground_state": {"method": "r²SCAN+rVV10", "program": "dft", "energy_above_hull_meV_per_atom": 0, "magnetic_order": "none"}, "notes_on_the_results": {"notes": ["A separate calculation of its harmonic spectrum, by frozen waves, found no imaginary mode at its own wavevectors."]}, "run_times": {"this_property": ["r²SCAN+rVV10 relaxation in a fixed cell, 9 runs (24 atoms, 90 k-points): from 9 s (1 step) to 32 s (6 steps) on 16 vCPUs, summing to 2.9 min.", "r²SCAN+rVV10 finite-difference Γ-point phonons with their ground state, 2 runs (24 atoms, 32 k-points): 3.3 to 3.5 min each on 16 vCPUs (Intel Xeon).", "r²SCAN+rVV10 finite-difference Γ-point phonons with their ground state (24 atoms, 32 k-points): 2.6 min on 16 vCPUs (AMD EPYC).", "Together these used 3.3 vCPU-hours."]}}